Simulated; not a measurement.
{"formula": "BaAg2PdF6", "space_group": "C2/m", "property": "orbital make-up of the electronic states", "method": {"name": "r²SCAN, with Löwdin's projections of the states", "program": "our DFT code", "known_error": "In our tests on 61 crystals, our DFT code and VASP agreed within 0.05 eV on a centre and 1 point on a share nine times in ten, but another choice of orbitals often changes a share by 10 to 60% of itself, and typically moves a centre by 0.1 eV, or by 0.3 for an early metal's d and 0.7 for a metal's p."}, "notes": ["Our DFT code projects the states on free atoms' orbitals, made orthogonal by Löwdin's method, and our own script averages over energy, so counts and shares are approximate.", "A shell's centre is the mean energy of the middle 80% of its filled states, over all its element's atoms, and its marks are the means around their 10% and 90% points. Its count includes its share of the bonds, so a formally empty shell has one too.", "What a shell has below the lowest energy that is counted, as in the 2s bands of N, O and F, is left out, so its count can be short.", "Energies are from the valence-band top, and states are counted down to −12 eV, or −17 for Ba 5p. A shell may have gaps between its marks, so its centre is a mean and needn't be a level. Weight in a distant band can pull a mark far out, and the centre too.", "The shares of the highest filled and the lowest empty state are means over any states that are degenerate with them. Those within 0.3 eV can differ, since a flatter band nearby can outweigh that state.", "The rest of the states lies in shells that aren't named, such as most elements' outer s, or in no orbital, as between the atoms. Most metals' empty p shells aren't projected on, so their neighbours' counts and shares take in part of that weight.", "The empty d shell of Ba is projected on for the shares, and not for the counts.", "The d shell of Ba is wide enough to take in part of the neighbours' states, so its weight in the filled states can be too high.", "These states are calculated without spin–orbit coupling, which would split Ba 5p.", "The remaining notes are on the crystal's structure and ground state.", "r²SCAN puts Cu's and Ag's filled d levels too high, so such a compound's gap is typically 1 to 2 eV too narrow, and can close."], "values": {"filled_shells": {"Ag 4d": {"electrons_per_atom": 9.9, "centre_eV": -1.35, "lower_mark_eV": -3.0, "upper_mark_eV": -0.6}, "Ba 5p": {"electrons_per_atom": 5.9, "centre_eV": -11.0, "lower_mark_eV": -11.2, "upper_mark_eV": -9.6}, "Pd 4d": {"electrons_per_atom": 8.4, "centre_eV": -1.75, "lower_mark_eV": -6.0, "upper_mark_eV": -0.6}, "F 2p": {"electrons_per_atom": 5.7, "centre_eV": -4.08, "lower_mark_eV": -5.9, "upper_mark_eV": -1.6}}, "shares_within_0.3_eV_of_the_valence_band_top_percent": {"Ag 4d": 65, "F 2p": 30, "Pd 4d": 3, "the rest": 2}, "shares_within_0.3_eV_of_the_conduction_band_bottom_percent": {"Pd 4d": 62, "F 2p": 31, "Ba 5d": 1, "the rest": 6}, "shares_of_the_highest_filled_state_percent": {"Ag 4d": 63, "F 2p": 33, "Pd 4d": 3, "the rest": 1}, "shares_of_the_lowest_empty_state_percent": {"Pd 4d": 62, "F 2p": 27, "Ba 5d": 3, "Ag 4d": 1, "the rest": 6}}, "structure": {"cell": {"a": 9.145, "b": 5.772, "c": 6.689, "beta": 114.13}, "sites": [["Ag", "4i", 0.213, 0, 0.6998], ["Ba", "2a", 0, 0, 0], ["Pd", "2d", 0, 0.5, 0.5], ["F", "4e", 0.25, 0.25, 0], ["F", "8j", 0.0815, 0.2552, 0.3659]], "relaxed_in": "r²SCAN", "starting_structure": "a calculated one from the Alexandria database"}, "ground_state": {"method": "r²SCAN", "program": "our DFT code", "energy_above_hull_meV_per_atom": 66, "magnetic_order": "none"}, "notes_on_the_results": {"notes": ["The highest energy at which Ba 5p holds most of the states is −10.62 eV, and the next band begins 4.00 eV above that."]}, "run_times": {"this_property": ["Our DFT code, r²SCAN single point with density of states, 2 runs (10 atoms, 144 k-points, 1,296-point k-mesh for the density of states): 19 to 20 s each on 16 vCPUs (AMD EPYC).", "Of these, the runs added for the analysis of the shells (methods run: r²SCAN) used 5.1 vCPU-minutes.", "Of these, the runs added for the analysis of the band edges (methods run: r²SCAN) used 5.3 vCPU-minutes.", "A calculation may also rest on runs that weren't added for it."]}}